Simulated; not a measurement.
{"formula": "Rb4Hg3Cl10", "space_group": "I4/mmm", "property": "Bader charges", "method": {"name": "r²SCAN+rVV10, with Bader's analysis of the density", "program": "our DFT code", "known_error": "In our tests on over 100 crystals, our DFT code's and VASP's mean charges of an element differed by 0.01 e in the median, and by about 0.3 e at most, in perchlorates, where our DFT code's match a calculation with all the electrons."}, "notes": ["Sites are numbered by element in the order of the structure's list, and are given only where an element's atoms differ by 0.05 e or more.", "A Bader charge is not an oxidation state: in a salt it's usually smaller, and in an alloy it also counts how the atoms share the space.", "Our own script averages the atoms' charges, and gives any maximum of the density on a bond between two like atoms of a non-metal or metalloid to those atoms.", "The values leave out spin–orbit coupling."], "caution": "The crystal's structure or ground state is in some doubt; see the notes after the results.", "values": {"mean_charges_e": {"Rb": 0.89, "Hg": 0.95, "Cl": -0.64}, "charges_of_unlike_sites_e": {"Cl1": -0.63, "Cl2": -0.62, "Cl3": -0.68, "Cl4": -0.64}, "mean_basin_volumes_Å3": {"Rb": 29.7, "Hg": 18.8, "Cl": 32.2}}, "structure": {"cell": {"a": 5.265, "c": 36.604}, "sites": [["Rb", "4e", 0, 0, 0.3025], ["Rb", "4e", 0, 0, 0.432], ["Hg", "2a", 0, 0, 0], ["Hg", "4e", 0, 0, 0.1445], ["Cl", "4c", 0, 0.5, 0], ["Cl", "4e", 0, 0, 0.0714], ["Cl", "4e", 0, 0, 0.2145], ["Cl", "8g", 0, 0.5, 0.1384]], "relaxed_in": "r²SCAN+rVV10", "starting_structure": "a calculated one from the Alexandria database"}, "ground_state": {"method": "r²SCAN+rVV10", "program": "our DFT code", "energy_above_hull_meV_per_atom": 32, "magnetic_order": "none"}, "notes_on_the_results": {"notes": ["The basins leave out 2% of the cell, where the density is under 0.001 electrons per bohr³.", "The remaining notes are on the crystal's structure and ground state.", "In r²SCAN+rVV10, a gap as narrow as this crystal's is often half the real one, or less."]}, "run_times": {"this_property": ["Our DFT code, r²SCAN+rVV10 single point with Bader charges (17 atoms, 81 k-points): 47 s on 4 vCPUs (Intel Xeon)."]}}